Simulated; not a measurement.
{"formula": "La2NiNpS5", "space_group": "Cmc2_1", "property": "band gap", "method": {"name": "HSE06, without phonons or spin–orbit coupling", "program": "dft", "known_error": "In our tests HSE06 left no gap in two magnets that are measured to have one of about 1 eV or more."}, "notes": ["The calculation keeps the crystal's symmetry, so it could miss a gap that needs orbitals or charges to order, or atoms to pair.", "The remaining notes are on the crystal's structure and ground state.", "A partly filled 5f shell has several states in r²SCAN, and a calculation can end in one that is up to 0.1 eV per atom above the lowest, with another gap and another ranking of the magnetic orders. In our tests, r²SCAN's volumes for metals with moments on uranium, plutonium or americium ran from 6% too small to 15% too large.", "The ground state's moments on neptunium are the spins alone, without the orbital moments that spin–orbit coupling brings. The real moments on neptunium, and their order, may be quite different, and in many such metals they vanish.", "DFT can miss strong correlation in the 5f bands of neptunium, so the real states at the Fermi level may be quite different.", "Without a U, r²SCAN can turn an insulating sulfide or selenide with moments into a metal, as r²SCAN did GaV₄S₈ in our tests, though most such metals had no gap in HSE06 either.", "r²SCAN can give a metal moments that are too large, or that the real one lacks, and can choose the wrong order."], "caution": "The crystal's structure or ground state is in some doubt; see the notes after the results.", "structure": {"cell": {"a": 3.957, "b": 16.788, "c": 12.118}, "sites": [["La", "4a", 0, 0.1164, 0], ["La", "4a", 0, 0.1164, 0.3464], ["Ni", "4a", 0, 0.4469, 0.0751], ["Np", "4a", 0, 0.1787, 0.677], ["S", "4a", 0, 0.0158, 0.6568], ["S", "4a", 0, 0.3037, 0.3393], ["S", "4a", 0, 0.3163, 0.0151], ["S", "4a", 0, 0.3435, 0.6719], ["S", "4a", 0, 0.4963, 0.4073]], "relaxed_in": "r²SCAN", "starting_structure": "a calculated one from the Alexandria database"}, "values": {"band_gap_eV": 0.0}, "ground_state": {"method": "r²SCAN", "program": "dft", "energy_above_hull_meV_per_atom": 65, "band_gap_eV": 0.0, "band_gap_with_spin_orbit_eV": 0.0, "magnetic_order": "antiferromagnetic", "kind_of_order_is_decided_in_this_method": false}, "notes_on_the_results": {"notes": ["The bands touch, cross or nearly do, so any gap is under 0.05 eV.", "The band edges aren't followed once the gap has closed, so how far the bands overlap or have crossed is unknown.", "The remaining notes are on the crystal's structure and ground state.", "The magnetic order is undecided, since the lowest states are too close to rank with confidence."]}, "run_times": {"this_property": ["HSE06 single point with band energies, 2 runs (36 atoms, 10 k-points, bands at 8 k-points, spin-polarised): 88 min to 1.7 h each on 32 vCPUs (Intel Xeon).", "PBEsol+U single point, with its SCF unconverged (36 atoms, 4 k-points, spin-polarised): 9.9 min on 4 vCPUs (Intel Xeon).", "PBEsol+U single point (36 atoms, 4 k-points, spin-polarised): 12 min on 16 vCPUs (Intel Xeon).", "PBEsol+U single point (36 atoms, 4 k-points, spin-polarised): 2.3 min on 4 vCPUs (Intel Xeon).", "PBEsol+U search for the lowest filling of the orbitals (36 atoms, 4 k-points, spin-polarised, light settings): 13 min on 4 vCPUs (Intel Xeon).", "Together these used 106 vCPU-hours."]}}